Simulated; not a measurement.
{"material": "amorphous Sn₅₅Ga₂₁In₁₉Zn₅ oxide", "family": "amorphous oxide semiconductors", "design": {"base": "Sn", "second": "Zn", "second_percent": 5, "third": "Ga", "third_percent": 21, "fourth": "In", "fourth_percent": 19}, "nominal_atomic_percent": {"Ga": 7.64, "In": 6.91, "O": 63.64, "Sn": 20.0, "Zn": 1.82}, "method": "One cell of this glass, which learned potentials quenched from the melt and DFT then relaxed. One cell's values scatter about the glass's. Springs kept the hot anions from pairing. So fast a quench leaves more disorder than a real glass has, and the composition may really crystallise or unmix. VASP then calculated the cells in r²SCAN+rVV10 at one k-point, without spin. A cell counts as relaxed if no force is over 0.15 eV/Å. A learned potential proposes how the ions follow a strain or a field, and directions in which it slides are pinned. That can leave one cell's modulus a fifth too high. The moduli are Voigt's averages, an upper bound. Neighbours are counted within 1.32 times the cation's usual distance to its three nearest anions, and their means are over the cations. The mean bond length averages each kind of bond's median. The formation energy is from the elements' crystals and molecules, whose runs had their own cutoff and k-meshes, with no correction. The electrons' responses are plain r²SCAN's. ε∞ is from our DFT code, by perturbation theory on a 3×3×3 mesh, with the cells as VASP had relaxed them. The ions' part of κ is VASP's, with Born charges from a finite field at one k-point. The spectrum is VASP's, of independent electrons on a 3×3×3 mesh, with the empty bands raised by HSE06's shift. Tauc's line is fitted where α is 30,000 to 200,000 per cm, and no gap is given where it ends well below the cells' lowest transitions. The index is at 633 nm, from our DFT code's ε∞, with that spectrum's dispersion.", "check_against_measurements": {"summary": "Against measurements on dense films and bulk glasses of oxides and oxynitrides, this method's mean error, and its root-mean-square error in a change, were: density 1% low and 5% (45 cases); Young's modulus 18% low and 21% (29 cases); index 1% high and 3% (34 cases); dielectric constant κ 3% low and 37% (76 cases); Tauc gap 13% low and 23% (31 cases, and 1 with no value). Over amorphous materials of all sorts, they were 1% high and 2% for 50 bond lengths, and 1% high and 13% for 53 coordination numbers. No formation energy or thermal conductivity was compared. Those cases had ε∞ from VASP's finite field at one k-point, so the index and κ with our DFT code's ε∞ haven't been compared with measurements.", "properties": {"density": {"bar": "met", "least_change_taken_as_resolved": "12%"}, "Young's modulus": {"bar": "missed, with an error in a change of 21% (23% among films), against a bar of 11% and 64% for predicting no change", "least_change_taken_as_resolved": "26%"}, "refractive index": {"bar": "missed, with an error in a change of 4.1% among films, against a bar of 3.5% and 19% for predicting no change", "least_change_taken_as_resolved": "7%"}, "dielectric constant κ": {"bar": "missed, with an error in a change of 37% (45% among films), against a bar of 15% and 90% for predicting no change", "least_change_taken_as_resolved": "57%"}, "mean bond length": {"bar": "missed, with an error in a change of 2.7% among films, against a bar of 2% and 22% for predicting no change", "least_change_taken_as_resolved": "4%"}, "mean coordination number": {"bar": "missed, with an error in a change of 13% (15% among films), against a bar of 10% and 69% for predicting no change", "least_change_taken_as_resolved": "17%"}}}, "atoms_in_the_cell": {"Ga": 8, "In": 8, "O": 65, "Sn": 20, "Zn": 1}, "density_g_per_cm3": 6.254, "youngs_modulus_gpa": 111.382, "mean_coordination": 5.432, "mean_bond_length_angstrom": 2.047, "formation_energy_ev_per_atom": -1.785, "static_dielectric_constant": 14.247, "refractive_index": 2.091, "bulk_modulus_gpa": 102.82, "shear_modulus_gpa": 42.208, "electronic_dielectric_constant": 4.152, "hse06_gap_between_levels_at_gamma_ev": 2.198, "failures": [], "structure_from_the_learned_potential": {"cubic_cell_side_angstrom": 10.978, "positions_angstrom": {"Ga": [[0.9, 4.985, 4.411], [2.398, 2.264, 6.142], [4.567, 9.55, 10.597], [4.189, 5.429, 3.605], [3.98, 3.253, 0.054], [7.141, 9.917, 7.458], [1.65, 7.534, 3.139], [3.061, 3.721, 8.353]], "In": [[2.793, 6.861, 6.352], [5.516, 1.23, 9.064], [3.693, 9.726, 7.182], [4.695, 1.824, 3.269], [1.294, 5.55, 0.189], [6.599, 4.466, 10.314], [10.308, 10.3, 6.642], [10.164, 10.556, 2.909]], "O": [[5.754, 5.788, 2.652], [2.365, 7.147, 10.203], [3.476, 2.532, 1.68], [6.818, 4.88, 5.796], [2.551, 0.392, 6.373], [2.44, 4.695, 3.183], [5.596, 0.031, 10.844], [0.56, 9.444, 0.037], [10.455, 6.349, 10.654], [10.196, 1.15, 9.366], [6.312, 8.843, 3.105], [8.485, 0.2, 7.111], [1.397, 9.356, 2.899], [5.325, 7.907, 10.331], [8.047, 3.427, 3.734], [8.463, 10.603, 4.374], [1.586, 4.031, 5.88], [6.088, 1.47, 5.047], [1.52, 2.647, 7.946], [0.096, 3.593, 3.494], [3.559, 9.376, 1.175], [2.866, 5.514, 8.07], [3.811, 10.898, 3.234], [0.599, 6.606, 1.948], [10.199, 5.071, 5.425], [7.819, 6.101, 10.596], [8.858, 8.493, 0.2], [1.298, 6.777, 4.805], [7.623, 0.988, 9.617], [9.54, 8.587, 5.751], [8.292, 3.082, 0.719], [3.357, 9.081, 5.03], [8.981, 0.089, 0.873], [6.519, 1.139, 2.433], [3.178, 9.798, 9.35], [5.685, 5.483, 8.434], [3.935, 3.067, 6.779], [8.905, 5.479, 2.34], [9.418, 8.522, 2.922], [4.498, 7.697, 7.61], [9.746, 2.584, 6.724], [7.885, 9.301, 9.01], [3.939, 2.473, 9.341], [2.221, 3.908, 10.347], [6.604, 2.38, 7.606], [1.072, 0.774, 2.43], [2.529, 1.917, 4.28], [10.732, 3.998, 9.215], [6.728, 8.599, 6.149], [10.669, 9.499, 8.563], [4.513, 6.218, 5.358], [9.468, 1.549, 2.977], [0.325, 3.307, 0.982], [8.079, 6.594, 7.663], [3.453, 7.194, 2.9], [1.949, 1.027, 10.758], [5.835, 2.671, 0.027], [10.65, 6.05, 7.784], [8.019, 6.764, 4.703], [1.859, 8.478, 7.334], [5.467, 10.626, 7.717], [4.563, 5.057, 10.816], [4.993, 3.699, 4.15], [0.218, 10.826, 4.891], [8.156, 3.918, 8.964]], "Sn": [[2.151, 10.753, 4.441], [1.917, 10.52, 1.084], [7.764, 1.424, 3.988], [9.244, 5.567, 9.244], [6.121, 6.608, 6.778], [9.484, 6.707, 6.228], [5.738, 3.215, 6.029], [7.297, 1.29, 0.606], [7.857, 8.726, 4.355], [9.632, 7.145, 1.407], [8.572, 2.044, 8.211], [7.248, 5.212, 3.717], [9.535, 3.452, 2.187], [1.444, 8.733, 9.29], [0.715, 2.383, 10.029], [4.184, 6.495, 9.382], [0.036, 4.025, 7.157], [1.686, 2.781, 2.561], [9.433, 10.181, 10.097], [4.391, 8.943, 3.168]], "Zn": [[7.241, 7.929, 10.228]]}}, "structure_relaxed_by_dft": {"cubic_cell_side_angstrom": 10.958, "positions_angstrom": {"Ga": [[0.883, 4.98, 4.392], [2.388, 2.261, 6.132], [4.558, 9.52, 10.601], [4.178, 5.409, 3.597], [3.977, 3.226, 0.059], [7.119, 9.9, 7.41], [1.622, 7.525, 3.134], [3.055, 3.712, 8.354]], "In": [[2.779, 6.853, 6.337], [5.516, 1.217, 9.05], [3.657, 9.702, 7.199], [4.699, 1.807, 3.274], [1.285, 5.528, 0.203], [6.616, 4.447, 10.297], [10.307, 10.312, 6.645], [10.147, 10.539, 2.888]], "O": [[5.751, 5.766, 2.636], [2.366, 7.11, 10.212], [3.47, 2.489, 1.678], [6.809, 4.89, 5.777], [2.525, 0.379, 6.384], [2.424, 4.687, 3.153], [5.624, 0.002, 10.835], [0.545, 9.393, 0.068], [10.475, 6.418, 10.576], [10.182, 1.158, 9.32], [6.298, 8.804, 3.103], [8.455, 0.223, 7.063], [1.384, 9.351, 2.902], [5.306, 7.87, 10.343], [8.04, 3.439, 3.732], [8.444, 10.582, 4.351], [1.597, 4.048, 5.866], [6.096, 1.486, 5.062], [1.504, 2.637, 7.928], [0.088, 3.573, 3.493], [3.561, 9.386, 1.215], [2.864, 5.51, 8.056], [3.847, 10.861, 3.32], [0.571, 6.576, 1.949], [10.154, 5.047, 5.411], [7.838, 6.088, 10.576], [8.805, 8.51, 0.205], [1.253, 6.777, 4.809], [7.641, 0.962, 9.604], [9.538, 8.604, 5.744], [8.273, 3.079, 0.711], [3.317, 9.017, 5.049], [8.989, 0.103, 0.872], [6.539, 1.16, 2.458], [3.143, 9.75, 9.368], [5.686, 5.46, 8.414], [3.928, 3.056, 6.778], [8.885, 5.478, 2.303], [9.409, 8.507, 2.9], [4.504, 7.691, 7.622], [9.744, 2.571, 6.692], [7.858, 9.262, 8.957], [3.916, 2.426, 9.328], [2.218, 3.894, 10.324], [6.588, 2.388, 7.606], [1.073, 0.783, 2.399], [2.505, 1.905, 4.274], [10.715, 4.018, 9.193], [6.712, 8.572, 6.109], [10.636, 9.489, 8.562], [4.504, 6.21, 5.356], [9.453, 1.553, 2.96], [0.318, 3.32, 0.966], [8.098, 6.589, 7.628], [3.43, 7.166, 2.898], [1.918, 1.011, 10.706], [5.835, 2.647, 0.018], [10.683, 6.071, 7.75], [8.05, 6.757, 4.682], [1.831, 8.442, 7.346], [5.44, 10.605, 7.695], [4.57, 5.029, 10.795], [4.947, 3.684, 4.156], [0.206, 10.831, 4.877], [8.158, 3.928, 8.919]], "Sn": [[2.142, 10.725, 4.451], [1.902, 10.498, 1.06], [7.782, 1.442, 4.028], [9.247, 5.587, 9.198], [6.119, 6.605, 6.773], [9.516, 6.724, 6.199], [5.723, 3.232, 6.029], [7.29, 1.276, 0.619], [7.86, 8.71, 4.331], [9.608, 7.146, 1.37], [8.554, 2.049, 8.179], [7.256, 5.226, 3.703], [9.517, 3.451, 2.177], [1.403, 8.665, 9.299], [0.703, 2.385, 9.994], [4.18, 6.473, 9.373], [0.037, 4.029, 7.13], [1.682, 2.772, 2.556], [9.371, 10.185, 10.056], [4.376, 8.906, 3.193]], "Zn": [[7.213, 7.91, 10.195]]}}, "run_times": ["r²SCAN response to a field in our DFT code, 4 runs (99 to 102 atoms): 27 to 33 s each on one H100."]}